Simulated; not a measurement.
{"formula": "Ti3ZnN", "space_group": "Pm-3m", "property": "dilute substitutional solute", "of": {"solute": "Sc"}, "method": {"name": "r²SCAN supercell, relaxed in a fixed cell and corrected for its strain", "program": "dft", "known_error": "In pure non-magnetic metals, plain r²SCAN missed 22 measured heats of solution by 0.13 eV on average and up to 0.5, 32 changes of volume by 0.6 Å³ and up to 3.8, with transition metals' the worst, and 18 bindings with a vacancy by 0.07 eV and up to 0.2, and all three heats at saturation were 0.3 to 0.7 eV too high; no compound was checked."}, "notes": ["One atom of Sc took the place of one of Ti or Zn or N in a supercell of 60 atoms that repeats every 10.0 Å, and the atoms were relaxed in the fixed cell. Each of three unlike sites was calculated.", "Only the kinds of vacancy beside the solute were calculated, and the host's commonest may be another."], "structure": {"cell": {"a": 4.086}, "sites": [["Ti", "3c", 0, 0.5, 0.5], ["Zn", "1a", 0, 0, 0], ["N", "1b", 0.5, 0.5, 0.5]], "relaxed_in": "r²SCAN", "starting_structure": "a calculated one from the Alexandria database"}, "values": {"replaces": "Ti", "heat_of_solution_from_its_element_eV": -0.15, "chemical_potential_of_the_replaced_atom_for_that_heat_from_its_element_eV": -0.17, "heat_of_solution_at_saturation_eV": 0.3, "change_of_volume_Å3_per_solute_atom": 4.6, "strongest_binding_with_a_neighbouring_vacancy_that_is_not_rare_at_that_chemical_potential_eV": -0.09, "that_vacancy_is_of": "N"}, "ground_state": {"method": "r²SCAN", "program": "dft", "energy_above_hull_meV_per_atom": 23, "magnetic_order": "none"}, "notes_on_the_results": {"notes": ["Its heat of solution on Ti is −0.15 eV, counted from hcp Sc (space group P6_3/mmc, ferromagnetic in r²SCAN, unlike the real metal; the moments lower that metal by about 40 meV per Sc atom), so dissolving it gives off heat. That is for the growth of the host that favours the solute most, with a chemical potential, counted from the element at 0 K, of −0.17 eV for Ti, in equilibrium with solid Ti₂N from the Materials Project and solid Ti₃Zn₃N from the Materials Project. The heat would be 1.23 eV on Zn and 4.99 eV on N, in the growth that favours each. So those differences needn't be site preferences. The Sc prefers the site of Ti to that of Zn by 1.54 eV where the host is grown poorest in Ti, the site of Ti to that of Zn by 1.21 eV where it is poorest in Zn, and the site of Ti to that of Zn by 1.22 eV where it is poorest in N. At saturation the heat on Ti is 0.30 eV, with chemical potentials, counted from the elements at 0 K, of −0.28 eV for Sc and 0.00 eV for Ti, in equilibrium with solid Ti₂N from the Materials Project and solid ScZn from the Materials Project. The higher the heat at saturation, the less dissolves.", "With the Sc on Ti, relaxing moves the nearest atoms: 2 N by 0.06 Å outwards. The Sc stays on the site, and as nearest neighbours has 2 N at 2.10 Å. By the cell's stress and the host's bulk modulus, each atom of Sc would swell the crystal by 4.6 Å³, or 34% of a mean atom's volume. The Sc has next to no moment.", "On Zn the Sc would change the volume by +8.2 Å³, and has 12 Ti at 2.93 to 2.96 Å. On N it would change the volume by +15.7 Å³, ends 1.58 Å off the site, and has 3 Ti at 2.25 to 2.31 Å and 1 Zn at 2.47 Å.", "Its binding energy with a vacancy of N at 2.04 Å is −0.09 eV, so they repel. There the Sc, which is on Ti, moves 0.06 Å towards the empty site. With other neighbours it is 0.02 eV for Ti at 2.89 Å. Each is counted from the solute and the vacancy in cells of their own, with every cell corrected for its strain. A lone vacancy takes 0.64 eV on N and 1.81 eV on Ti, in the growth for which the heat of solution is given. A kind that takes over 0.3 eV more than the cheapest is rare, and its binding doesn't count. The binding of −0.09 eV is counted from cells with net moments of 5.1 μB for the pair, 5.7 for the lone vacancy and 0.0 for the lone Sc, which the real crystal may lack.", "No site between the atoms was calculated. Each cell was relaxed again after the Sc, or a lone vacancy's neighbour, had been pushed 0.3 Å off its place, so that no symmetry could hold it. That lowered the cell's energy by 4.51 eV for the lone Sc on N, and the results above are for that form. A lower form may still have been missed. Zero-point motion and the entropy of vibrations are left out.", "The remaining notes are on the crystal's structure and ground state.", "The crystal lies 23 meV per atom above another structure of this formula, one from the Materials Project in space group Cmcm."]}, "run_times": {"this_property": ["Choice of a supercell: 3 s on 16 vCPUs (AMD EPYC).", "r²SCAN single point, 3 runs (5 atoms, 2,304 k-points): 27 to 29 s each on 4 vCPUs (Intel Xeon), summing to 83 s.", "r²SCAN single point, 18 runs: from 76 s (59 atoms, 3×3×3 k-mesh, spin-polarised) to 27 min (60 atoms, 192 k-points, spin-polarised) on 16 vCPUs, summing to 2.4 h.", "r²SCAN relaxation in a fixed cell, 26 runs (3×3×3 k-mesh): from 50 s (60 atoms, 4 steps) to 31 min (60 atoms, spin-polarised, 18 steps) on 16 vCPUs, summing to 1.7 h.", "Together these used 67 vCPU-hours.", "Its runs, timed or not, include those on the perfect crystal, but not any shared ones behind its elements' energies and its competing phases."]}}